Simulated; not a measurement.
{"formula": "Os4Al13", "space_group": "C2/m", "property": "optical response and colour of a metal", "method": {"name": "r²SCAN", "program": "dft", "known_error": "In our tests on 21 metals, its reflectance near 633 nm missed the measured one by 4 percentage points in the median, but by 19 to 28 in copper, TiN and AuAl₂, and in an earlier test by 38 in VN."}, "notes": ["The spectrum is that of independent particles, without local fields or spin–orbit coupling. The free electrons' damping isn't calculated, but taken as 0.1 eV. The transitions between bands are smeared by 0.1 eV, and their lifetimes, which would smooth peaks and dips, are left out.", "A reflectance is a flat surface's at normal incidence, and the colour is that of its mirror reflection in daylight. They and ε are means over polarisations. The film is free-standing and has that mean ε, and the sunlight is AM1.5G. The sphere is far smaller than the wavelength, and a value for a range is a mean over photon energy. The dip is the lowest clear local minimum from 390 to 750 nm, and its place is only rough.", "The lowest plasmon is taken as the first energy at which ε₁ rises through zero with an ε₂ under 2, or under 5 if that zero is sharp. The strongest peak of energy loss can lie far higher. Over 8 eV ε₁ often grazes zero, so the plasmon can be many eV wide, and another zero could have counted. Its energy hasn't been tested against measurement."], "structure": {"cell": {"a": 17.587, "b": 4.21, "c": 7.801, "beta": 115.99}, "sites": [["Os", "4i", 0.2054, 0, 0.7079], ["Os", "4i", 0.4906, 0, 0.1947], ["Al", "2a", 0, 0, 0], ["Al", "4i", 0.0869, 0, 0.7957], ["Al", "4i", 0.0885, 0, 0.3655], ["Al", "4i", 0.241, 0, 0.3831], ["Al", "4i", 0.2948, 0, 0.0829], ["Al", "4i", 0.3701, 0, 0.8414], ["Al", "4i", 0.4145, 0, 0.4321]], "relaxed_in": "r²SCAN", "starting_structure": "a calculated one from the Materials Project"}, "values": {"unscreened_plasma_energy_of_free_electrons_eV": 3.13, "least_unscreened_plasma_energy_over_polarisations_eV": 1.81, "polarisation_of_plasmon_and_onset": "in the direction in which the crystal conducts best", "lowest_plasmon_eV": 20.09, "interband_onset_eV": null, "reflectance_percent": {"450 nm": 39, "550 nm": 38, "633 nm": 35, "650 nm": 35}, "permittivity_at_633_nm": {"ε1": 12, "ε2": 8.0}, "dip_in_reflectance": {"wavelength_nm": 690, "reflectance_percent": 35}, "interband_ε2": {"0.5 eV": 26, "0.75 eV": 17, "1 eV": 8.7, "1.25 eV": 7.5, "1.5 eV": 8.2, "2 eV": 8.1, "3 eV": 12, "5 eV": 18}, "colour_CIELAB": {"L*": 68, "a*": -2, "b*": -1, "C*": 2}, "sunlight_absorbed_by_an_opaque_piece_percent": 58, "daylight_through_a_10_nm_film_percent": 37, "width_of_hyperbolic_range_eV": 0.21, "absorption_of_a_small_sphere_in_water_um2_per_um3": {"400 to 700 nm": 8.1, "700 to 1350 nm": 6.9}, "mean_interband_ε2_from_800_to_2500_nm": 12}, "ground_state": {"method": "r²SCAN", "program": "dft", "energy_above_hull_meV_per_atom": 0, "magnetic_order": "none"}, "notes_on_the_results": {"notes": ["The free electrons' plasma energy is 3.13 eV (4.7 along b, 2.1 at 6° from c and 1.8 nearly perpendicular to the bc plane). The plasmon is given for light polarised in the direction in which the crystal conducts best. That polarisation's ε₁ first rises through zero at 1.45 eV, but with an ε₂ of 8.5 that is too damped to count as a plasmon. The lowest zero that is sharp, or has little loss, is the plasmon at 20.09 eV.", "Up to 8 eV, the mean ε₂ of the transitions between bands has a local peak of 18 at 5.2 eV. For light polarised in the direction in which the crystal conducts best, the ε₂ of the transitions between bands is already over 1 at 0.3 eV, the lowest energy that is looked at, so no onset is given. A clear window, in which it stays under 1 just above the plasmon, is looked for only where the plasmon lies under 5 eV.", "At 633 nm, by axis, ε is 6.7 + 6.8i along b, 12 + 8.4i at 18° from c and 16 + 8.9i at 44° from a. Depending on the polarisation, the reflectance runs from 30 to 40%, a contrast of 11 points by the unrounded values.", "Between 0.5 and 5 eV, a small sphere of it in water absorbs with its most prominent peak at 1.64 eV, where its cross-section for each volume is 7.8 μm² per μm³ and ε is 2.4 + 7.5i for the polarisation that absorbs most. By 5 eV that cross-section has risen further, to 25. The sphere's plasmon needs ε₁ near −3.5 and a small ε₂.", "From 0.87 eV to 1.08 eV the crystal is hyperbolic: ε₁ is negative for one polarisation and positive for another, and in both larger in size than ε₂. The loss matters least at 0.95 eV, where ε is −18 + 12i along b and 10 + 6.9i at 56° from c. Its lower end is set by the positive ε₁, and just beyond it ε is 7.5 + 8.0i at 56° from c. Its upper end is set by the negative ε₁, and just beyond it ε is −9.3 + 9.7i along b."]}, "run_times": {"this_property": ["r²SCAN single point with independent-particle optics (17 atoms, 240 k-points, 99 empty bands): 24 min on 16 vCPUs (AMD EPYC)."]}}